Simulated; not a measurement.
{"formula": "Tl2CeAg2Te4", "space_group": "C2/m", "property": "band gap under pressure", "method": {"name": "r²SCAN+rVV10, from cells of slightly less and more volume with the shape and atoms relaxed, at 0 K", "program": "dft", "known_error": "In our tests of r²SCAN on nine mostly stiff crystals without moments, the gap's dE/d ln V was on average 1.0 eV from the measured one and its dE/dP 7 meV per GPa, though a soft crystal's error per GPa can be many times that."}, "notes": ["The remaining notes are on the crystal's structure and ground state.", "r²SCAN leaves the 4f electron of trivalent Ce at the Fermi level, which can make an insulator a metal. A partly filled 4f shell has several states in r²SCAN, and a calculation can end in one that is up to 0.1 eV per atom above the lowest.", "The ground state's two gaps alone don't show whether spin–orbit coupling has inverted the bands.", "r²SCAN+rVV10 puts Cu's and Ag's filled d levels too high, so such a compound's gap is typically 0.6 to 1.1 eV too narrow, and can close."], "caution": "Some of these results are doubtful; see the notes after them.", "values": {"gap_slope_with_pressure_meV_per_GPa": 24.6, "gap_slope_with_log_volume_eV": -0.86, "least_direct_gap_slope_with_log_volume_eV": -0.96, "hydrostatic_bulk_modulus_GPa": 34.8}, "structure": {"cell": {"a": 15.523, "b": 4.468, "c": 9.984, "beta": 128.14}, "sites": [["Tl", "4i", 0.3704, 0, 0.3001], ["Ag", "4i", 0.31, 0, 0.6252], ["Ce", "2a", 0, 0, 0], ["Te", "4i", 0.0743, 0, 0.3677], ["Te", "4i", 0.3383, 0, 0.9319]], "relaxed_in": "r²SCAN+rVV10", "starting_structure": "a calculated one, made by putting other elements into a structure from the Materials Project or the Crystallography Open Database and relaxing it with the learned potential PET-OMat"}, "ground_state": {"method": "r²SCAN+rVV10", "program": "dft", "energy_above_hull_meV_per_atom": 2, "band_gap_eV": 0.24, "band_gap_with_spin_orbit_eV": 0.14, "magnetic_order": "none"}, "notes_on_the_results": {"notes": ["With 1% less and more volume (steps of 0.01 in ln V), and the shape and atoms relaxed, the pressure changes by +0.36 and −0.34 GPa, which is a bulk modulus of 34.8 GPa. Each 1% of volume changes a by 0.45%, b by 0.28% and c by 0.32%, and the angles too.", "The r²SCAN+rVV10 gap changes by +8 meV when squeezed and by −9 meV when stretched, so dE/d ln V is −0.86 eV and dE/dP is 24.6 meV per GPa.", "The least direct gap changes by +9 meV when squeezed and by −10 meV when stretched, so its dE/d ln V is −0.96 eV and its dE/dP is 27.6 meV per GPa.", "A slope of under 1 eV in the volume is within the method's error, so even its sign is unsure.", "Spin–orbit coupling may invert the bands, and these values, which leave it out, could then be far off.", "The remaining notes are on the crystal's structure and ground state.", "Its Ce comes out tetravalent, with no moment, which is doubtful in a compound without N, O, F or Cl: in our tests Ce was trivalent in all 30 such compounds that had a gap and a measured structure, though most of their formulas ask for that. So the real crystal, if it exists, may have moments on Ce, and then a narrower gap or none, whatever the method's usual error."]}, "run_times": {"this_property": ["r²SCAN+rVV10 relaxation in a fixed cell, 7 runs (9 atoms, 135 k-points): from 12 s (1 step) to 24 s (4 steps) on 16 vCPUs (Intel Xeon), summing to 2.1 min.", "r²SCAN+rVV10 single point with band energies, 2 runs (9 atoms, bands at 149 k-points): 21 s (81 k-points) and 28 s (96 k-points) on 16 vCPUs (Intel Xeon).", "Together these used 47 vCPU-minutes."]}}